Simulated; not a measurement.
{"conductor": "W (bcc)", "boundary": "Σ3 (111)[1-10] symmetric tilt boundary", "disorientation_deg": 60.0, "guest": "Ag", "series": ["The resistance that guests add to the Σ3 (111)[1-10] symmetric tilt boundary of W (bcc)", "The resistance that Ag adds to conductors' grain boundaries"], "method": "Landauer transmission at zero bias between two semi-infinite perfect crystals, from plane-wave PAW DFT in our DFT code, in r²SCAN, PBEsol, LAK (the meta-GGA of Lebeda, Aschebrock and Kümmel) and PBEsol+SOC (with spin–orbit coupling), all on one structure. The junction's potential comes from a slab of 53 atoms, with about 15 Å or more of each crystal, k-points that span 38 Å or more, a Gaussian smearing of 0.1 eV and no search for lower electronic states. Each crystal's potential comes from a bulk run of its own. The plane waves fade out smoothly around 420 eV in r²SCAN, 330 eV in PBEsol, 570 eV in LAK and 330 eV in PBEsol+SOC. The conductance per area, G, is averaged over the electrons' energies at 300 K, with the atoms at rest, and is summed over 1,653 inequivalent k-points in r²SCAN, which the program refined. With G₁ and G₂ the perfect crystals' ballistic conductances, the specific resistance is 1/G − (1/G₁ + 1/G₂)/2, a formula that takes the arriving electrons' directions to be randomised. 1 fΩ m² is 10⁻¹⁵ Ω m². Those sizes and methods are of the cell with 5.75 guests per nm². The clean boundary has the same cutoffs, in its own repeat.", "structure_found_by": "The clean boundary is flat, ordered and at 0 K. 3,312 trials on interatomic potentials, ranked by the learned potential PET-MAD, proposed its forms. r²SCAN relaxed the best in a periodic bicrystal, whose boundaries are about 14 Å apart, and this is the lowest that ended soundly, or the simplest that ties with it. It was then set between two perfect crystals at r²SCAN's lattice, which were held at the offset of that bicrystal's grains, and r²SCAN relaxed the 20 Å between them again, in a slab with about 7 Å or more of each. At 1.44 guests per nm², a learned potential proposed the guest's sites, r²SCAN relaxed 6 of them, and the lowest sound one was taken. Each denser cell starts from that site in a smaller repeat, with no new search, so it needn't be the lowest form at its coverage, and whether it would form wasn't calculated. Every cell was relaxed as a bicrystal with guests at one of its two boundaries, whose grains could part and slide, and then between perfect crystals as the clean one was. The guests are an ordered array, and not a random one. The dilute guest had no moment over 0.1 μB, so no cell has spin.", "tests": "On 15 ordered grain boundaries in 11 conductors, 25 Å of each crystal in the slab changed the resistance by at most 0.5%. Relaxing a region about 10 Å thicker around each of those boundaries changed its resistance by at most 2%. As a second code, SIESTA with TBtrans repeated 200 of our smaller ordered boundaries in PBEsol, on the same structures and by the same formula. Of those, 95 had a guest, and 183 were drawn at random. It gave no result on 2 more. Our DFT code's whole resistance differed from SIESTA's by a median 1.3%, and by at most 20%. In seven null tests, in which the guest was the host's own atom in a shaken supercell, the resistance came within 1.5% of the clean boundary's, and our margin for a real change is twice that. Without the refined run, what the guests add in the main method moved by a median 0.2% of the clean boundary's resistance, and by at most 3%, in 51 cells of 19 cases. A null test at copper's coherent twin was then 3.6% off, so without that run the margin is 7% at a boundary that reflects under a tenth.", "lab_check": "We found no usable measurement of what a known amount of an impurity adds to a boundary's resistance. On elemental metals' clean boundaries this method missed its lab check, as in earlier studies, since real polycrystals resisted up to several times as much.", "the_dilute_site": {"about": "In r²SCAN, PBEsol and RPBE, on r²SCAN's structures, scaled to each method's lattice, at a fixed length and at 0 K. A negative energy favours the boundary over the guest's lowest site in the bulk. In 20 tests, twice the area moved such an energy by about 0.04 eV on average (3 to 6% of the mean size), and by 0.2 eV at most. The lab check above isn't of these energies.", "sort": "in place of W", "distance_from_the_boundary's_plane_A": 0.0, "segregation_energy_eV": {"r²SCAN": -1.44, "PBEsol": -1.28, "RPBE": -1.3}}, "by_coverage": [{"guests_per_nm2": 1.44, "guests'_spacing_along_their_rows_and_between_those_A": [9.0, 7.7], "doubts": ["Some of these results are doubtful; see the notes after them."], "results": {"r²SCAN": {"specific_resistance_fOhm_m2": 1.28, "conductance_per_fOhm_m2": 0.4052, "perfect_crystal's_ballistic_conductance_per_fOhm_m2": 0.845, "percent_of_channels_reflected": 52.1, "program's_estimate_of_the_k_sum's_error_in_the_conductance_percent": 0.6}, "PBEsol": {"specific_resistance_fOhm_m2": 1.23, "conductance_per_fOhm_m2": 0.4331, "perfect_crystal's_ballistic_conductance_per_fOhm_m2": 0.929, "percent_of_channels_reflected": 53.4, "program's_estimate_of_the_k_sum's_error_in_the_conductance_percent": 0.8}, "LAK": {"specific_resistance_fOhm_m2": 1.48, "conductance_per_fOhm_m2": 0.3523, "perfect_crystal's_ballistic_conductance_per_fOhm_m2": 0.737, "percent_of_channels_reflected": 52.2, "program's_estimate_of_the_k_sum's_error_in_the_conductance_percent": 0.8}, "PBEsol+SOC": {"specific_resistance_fOhm_m2": 1.43, "conductance_per_fOhm_m2": 0.3714, "perfect_crystal's_ballistic_conductance_per_fOhm_m2": 0.791, "percent_of_channels_reflected": 53.0, "program's_estimate_of_the_k_sum's_error_in_the_conductance_percent": 0.9}}, "clean_boundary's_specific_resistance_fOhm_m2": {"r²SCAN": 1.47, "PBEsol": 1.41, "LAK": 1.67, "PBEsol+SOC": 1.44}, "added_resistance_fOhm_m2": {"r²SCAN": -0.18, "PBEsol": -0.18, "LAK": -0.19, "PBEsol+SOC": -0.01}, "added_as_percent_of_the_clean": {"r²SCAN": -13, "PBEsol": -13, "LAK": -12, "PBEsol+SOC": -1}, "agreement": "The change is within our margin of 3% in some of the methods.", "in_r²SCAN": {"guest's_neighbours_within_1.25_times_its_shortest_bonds_A": {"W": [2.9, 2.9, 2.93, 2.93, 2.93, 2.93, 2.93, 2.93, 3.24, 3.24, 3.24, 3.24, 3.24, 3.24]}, "widening_over_the_clean_boundary_A": -0.01, "grains'_slide_from_the_start_A": 0.0, "largest_change_in_a_distance_under_3.5_A_from_the_start_A": 0.01, "guest's_Bader_charge_e": -0.43}, "notes_on_the_results": {"doubts": ["The methods differ by more than twofold on what the guest adds, so its size is unsettled.", "In r²SCAN and PBEsol and LAK and PBEsol+SOC this cell or the clean one lacks the second, refined self-consistent run, so their difference is less sure."]}}, {"guests_per_nm2": 2.87, "guests'_spacing_along_their_rows_and_between_those_A": [4.5, 7.8], "doubts": ["Some of these results are doubtful; see the notes after them."], "results": {"r²SCAN": {"specific_resistance_fOhm_m2": 1.61, "conductance_per_fOhm_m2": 0.3579, "perfect_crystal's_ballistic_conductance_per_fOhm_m2": 0.846, "percent_of_channels_reflected": 57.7, "program's_estimate_of_the_k_sum's_error_in_the_conductance_percent": 0.7}, "PBEsol": {"specific_resistance_fOhm_m2": 1.47, "conductance_per_fOhm_m2": 0.3929, "perfect_crystal's_ballistic_conductance_per_fOhm_m2": 0.93, "percent_of_channels_reflected": 57.8, "program's_estimate_of_the_k_sum's_error_in_the_conductance_percent": 0.9}, "LAK": {"specific_resistance_fOhm_m2": 1.89, "conductance_per_fOhm_m2": 0.3078, "perfect_crystal's_ballistic_conductance_per_fOhm_m2": 0.736, "percent_of_channels_reflected": 58.2, "program's_estimate_of_the_k_sum's_error_in_the_conductance_percent": 0.7}, "PBEsol+SOC": {"specific_resistance_fOhm_m2": 1.77, "conductance_per_fOhm_m2": 0.3292, "perfect_crystal's_ballistic_conductance_per_fOhm_m2": 0.792, "percent_of_channels_reflected": 58.4, "program's_estimate_of_the_k_sum's_error_in_the_conductance_percent": 0.9}}, "clean_boundary's_specific_resistance_fOhm_m2": {"r²SCAN": 1.47, "PBEsol": 1.41, "LAK": 1.67, "PBEsol+SOC": 1.44}, "added_resistance_fOhm_m2": {"r²SCAN": 0.14, "PBEsol": 0.06, "LAK": 0.22, "PBEsol+SOC": 0.33}, "added_as_percent_of_the_clean": {"r²SCAN": 10, "PBEsol": 4, "LAK": 13, "PBEsol+SOC": 23}, "agreement": "All 4 methods with a value have it raise the resistance, by 4% to 23%.", "in_r²SCAN": {"guest's_neighbours_within_1.25_times_its_shortest_bonds_A": {"W": [2.89, 2.89, 2.89, 2.89, 2.93, 2.93, 2.93, 2.93, 3.22, 3.22, 3.22, 3.22, 3.27, 3.27]}, "widening_over_the_clean_boundary_A": -0.03, "grains'_slide_from_the_start_A": 0.0, "largest_change_in_a_distance_under_3.5_A_from_the_start_A": 0.05, "guest's_Bader_charge_e": -0.44}, "notes_on_the_results": {"doubts": ["The methods differ by more than twofold on what the guest adds, so its size is unsettled.", "In r²SCAN and PBEsol and LAK and PBEsol+SOC this cell or the clean one lacks the second, refined self-consistent run, so their difference is less sure."]}}, {"guests_per_nm2": 5.75, "guests'_spacing_along_their_rows_and_between_those_A": [4.5, 3.9], "doubts": ["Some of these results are doubtful; see the notes after them."], "results": {"r²SCAN": {"specific_resistance_fOhm_m2": 1.85, "conductance_per_fOhm_m2": 0.3293, "perfect_crystal's_ballistic_conductance_per_fOhm_m2": 0.844, "percent_of_channels_reflected": 61.0, "program's_estimate_of_the_k_sum's_error_in_the_conductance_percent": 0.6}, "PBEsol": {"specific_resistance_fOhm_m2": 1.7, "conductance_per_fOhm_m2": 0.3601, "perfect_crystal's_ballistic_conductance_per_fOhm_m2": 0.93, "percent_of_channels_reflected": 61.3, "program's_estimate_of_the_k_sum's_error_in_the_conductance_percent": 0.8}, "LAK": {"specific_resistance_fOhm_m2": 2.28, "conductance_per_fOhm_m2": 0.275, "perfect_crystal's_ballistic_conductance_per_fOhm_m2": 0.736, "percent_of_channels_reflected": 62.7, "program's_estimate_of_the_k_sum's_error_in_the_conductance_percent": 0.7}, "PBEsol+SOC": {"specific_resistance_fOhm_m2": 1.9, "conductance_per_fOhm_m2": 0.3169, "perfect_crystal's_ballistic_conductance_per_fOhm_m2": 0.794, "percent_of_channels_reflected": 60.1, "program's_estimate_of_the_k_sum's_error_in_the_conductance_percent": 0.9}}, "clean_boundary's_specific_resistance_fOhm_m2": {"r²SCAN": 1.47, "PBEsol": 1.41, "LAK": 1.67, "PBEsol+SOC": 1.44}, "added_resistance_fOhm_m2": {"r²SCAN": 0.38, "PBEsol": 0.29, "LAK": 0.6, "PBEsol+SOC": 0.45}, "added_as_percent_of_the_clean": {"r²SCAN": 26, "PBEsol": 21, "LAK": 36, "PBEsol+SOC": 32}, "agreement": "All 4 methods with a value have it raise the resistance, by 21% to 36%.", "in_r²SCAN": {"guest's_neighbours_within_1.25_times_its_shortest_bonds_A": {"W": [2.9, 2.9, 2.91, 2.91, 2.92, 2.93, 2.94, 2.94, 3.23, 3.24, 3.24, 3.25, 3.26, 3.26]}, "widening_over_the_clean_boundary_A": 0.0, "grains'_slide_from_the_start_A": 0.03, "largest_change_in_a_distance_under_3.5_A_from_the_start_A": 0.11, "guest's_Bader_charge_e": -0.44}, "notes_on_the_results": {"doubts": ["In r²SCAN and PBEsol and LAK and PBEsol+SOC this cell or the clean one lacks the second, refined self-consistent run, so their difference is less sure.", "In the transmission's longer slab r²SCAN leaves a force of 0.11 eV/Å on a relaxed atom."]}}], "the_boundary": {"about": "In r²SCAN, for the clean boundary in the periodic bicrystal. A bond joins atoms within 3.83 Å. An atom is disturbed if its neighbours lie, as a root mean square, over a tenth of the shortest bond from their places in either grain.", "lattice_constants_A": [3.169, 3.169, 3.169], "energy_J_m2": 2.584, "excess_volume_A3_per_A2": 0.36, "repeat's_area_A2": 17.4, "the_boundary's_plane_is": "a mirror", "disturbed_atoms_per_nm2": 28.7, "net_bonds_missing_per_nm2": 23.0, "shortest_distances_A": {"bicrystal": {"W–W": 2.49}, "bulk": {"W–W": 2.74}}}, "structure_at_5.75_guests_per_nm2": {"guest's_place_among_the_atoms_between_counted_from_0": 10, "repeat_in_the_plane_A": [[4.4816, 0.0, 0.0], [2.2408, 3.8812, 0.0]], "lower_crystal": {"fills_the_heights_below_A": 4.291, "vectors_A": [[2.2408, -3.8812, 0.0], [4.4816, 0.0, 0.0], [2.2408, -1.2937, 0.9148]], "atoms_A": [["W", 2.228, 1.3, 7.493]]}, "atoms_between_A": [["W", 2.228, 1.3, 4.741], ["W", 4.469, 0.006, 5.665], ["W", 4.47, 2.594, 6.556], ["W", 2.229, 1.3, 7.488], ["W", 4.47, 0.007, 8.393], ["W", 4.47, 2.594, 9.34], ["W", 2.229, 1.301, 10.203], ["W", 4.471, 0.008, 11.184], ["W", 4.472, 2.596, 12.129], ["W", 2.231, 1.302, 12.726], ["Ag", 4.462, -0.004, 14.089], ["W", 2.212, 1.278, 15.451], ["W", 4.453, 2.572, 16.049], ["W", 6.695, 3.866, 16.994], ["W", 2.214, 1.279, 17.974], ["W", 4.455, 2.573, 18.837], ["W", 6.696, 3.867, 19.784], ["W", 2.214, 1.279, 20.689], ["W", 4.455, 2.573, 21.621], ["W", 6.696, 3.867, 22.513], ["W", 2.215, 1.28, 23.437]], "upper_crystal": {"fills_the_heights_above_A": 23.887, "vectors_A": [[-2.2408, 3.8812, 0.0], [-4.4816, 0.0, 0.0], [-2.2408, 1.2937, 0.9148]], "atoms_A": [["W", 2.215, 1.28, 20.685]]}}, "run_times": ["r²SCAN relaxation between two leads, in our DFT code, 2 runs (37 atoms): 25 to 105 s each on 16 vCPUs (AMD EPYC, AMD EPYC 9755).", "r²SCAN relaxation of a bicrystal and its third vector, in our DFT code (120 atoms): 14 s on one H100.", "r²SCAN relaxation of a bicrystal and its third vector, in our DFT code (120 atoms): 61 s on 32 vCPUs (AMD EPYC 9755).", "r²SCAN relaxation between two leads, in our DFT code, 2 runs (74 to 148 atoms): 12 to 17 s each on one H100.", "r²SCAN transmission in our DFT code (212 atoms): 490 s on one H100.", "PBEsol transmission in our DFT code (212 atoms): 475 s on one H100.", "LAK transmission in our DFT code, 2 runs (106 to 212 atoms): 189 to 541 s each on one H100.", "PBEsol+SOC transmission in our DFT code, 2 runs (106 to 212 atoms): 686 to 2,183 s each on one H100.", "r²SCAN transmission in our DFT code, 2 runs (53 atoms): 337 to 1,460 s each on 16 vCPUs (AMD EPYC).", "PBEsol transmission in our DFT code, 2 runs (53 atoms): 243 to 916 s each on 16 vCPUs (AMD EPYC, AMD EPYC 9755).", "LAK transmission in our DFT code, 2 runs (53 atoms): 334 to 1,747 s each on 16 vCPUs (Intel Xeon).", "PBEsol+SOC transmission in our DFT code, 2 runs (53 atoms): 1,162 to 2,625 s each on 32 vCPUs (AMD EPYC, Intel Xeon).", "r²SCAN relaxation of a bicrystal and its third vector, in our DFT code, 4 runs (30 to 60 atoms): 9 to 95 s each on 16 vCPUs (AMD EPYC, Intel Xeon).", "r²SCAN transmission in our DFT code (106 atoms): 4,069 s on 32 vCPUs (Intel Xeon).", "PBEsol transmission in our DFT code (106 atoms): 1,205 s on 32 vCPUs (AMD EPYC)."]}